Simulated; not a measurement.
{"formula": "LiTaO3", "space_group": "R3c", "property": "phonon spectrum", "method": {"name": "harmonic phonons by finite displacements in r²SCAN", "program": "The DFT code for the forces and phonopy 4.13 for the dynamical matrices, with our own scripts for the force constants, their interpolation and the sums", "known_error": "In our tests of r²SCAN on insulators without moments, the highest optical frequency at Γ, without any longitudinal shift, was typically 1.3% from the measured one (91 crystals) and the entropy at 298 K 1.2% (62), with nine in ten within about 6 and 4%, but one soft polar mode was 30% too low. Those tests had phonopy's usual interpolation, and not this one, which hasn't been tested against measurement. It's least sure for the softest sound waves, which it can make too stiff or too soft, and so for the displacements, above all in layers, chains or molecules."}, "notes": ["The force constants are from frozen waves at 4 distinct wavevectors, on a superlattice that is at least 10 Å across.", "The LO–TO splitting is from Born charges and ε∞ found by perturbation theory with r²SCAN.", "The sums over the modes are given whether or not the crystal survives to each temperature, and leave out anharmonicity and thermal expansion.", "An instability between the calculated wavevectors could be missed, as could a weak one to a uniform strain.", "The Debye temperature is that of a Debye spectrum with the same mean frequency, and can lie far from the usual one, which rests on the sound waves.", "Wavevectors q are in the reciprocal axes of the conventional cell.", "The values leave out spin–orbit coupling.", "The remaining notes are on the crystal's structure and ground state.", "In a wide-gap oxide of Ti, V, Nb, Ta, Mo or W, the gap in r²SCAN is typically 0 to 15% below the measured edge of absorption, by our tests.", "With spin–orbit coupling a gap in r²SCAN is usually too narrow, so it needn't be nearer the real one than the gap without."], "caution": "The crystal's structure or ground state is in some doubt; see the notes after the results.", "values": {"has_imaginary_modes": false, "highest_frequency_cm-1": 917, "optical_frequencies_at_gamma_cm-1": [145, 145, 182, 204, 204, 214, 256, 256, 266, 294, 315, 315, 368, 368, 368, 383, 383, 389, 461, 462, 462, 586, 586, 597, 668, 668, 917], "frequencies_at_zone_boundary_cm-1": {"q = (0, 1/2, 1)": [76, 81, 85, 141, 153, 182, 223, 244, 261, 270, 275, 290, 303, 322, 338, 354, 376, 378, 399, 407, 425, 435, 468, 484, 556, 577, 581, 682, 868, 892], "q = (1/2, 0, 1/2)": [117, 117, 129, 129, 152, 152, 229, 229, 240, 240, 288, 288, 333, 333, 359, 359, 375, 375, 389, 389, 412, 412, 473, 473, 623, 623, 645, 645, 878, 878], "q = (0, 0, 3/2)": [123, 123, 123, 123, 156, 156, 242, 242, 242, 242, 273, 273, 354, 354, 366, 366, 366, 366, 415, 415, 415, 415, 457, 457, 628, 628, 628, 628, 884, 884]}, "dispersion_cm-1": {"(ζ, 0, 0)": {"ζ = 0": [0, 0, 0, 145, 182, 193, 204, 206, 214, 256, 266, 283, 294, 315, 342, 368, 368, 382, 383, 389, 449, 461, 462, 475, 586, 597, 668, 668, 848, 917], "ζ = 3/4*": [79, 102, 136, 138, 151, 167, 230, 233, 248, 261, 276, 290, 327, 347, 347, 366, 371, 375, 382, 392, 425, 435, 468, 469, 580, 626, 629, 650, 870, 894], "ζ = 3/2": [76, 81, 85, 141, 153, 182, 223, 244, 261, 270, 275, 290, 303, 322, 338, 354, 376, 378, 399, 407, 425, 435, 468, 484, 556, 577, 581, 682, 868, 892]}, "(ζ, ζ, 0)": {"ζ = 0": [0, 0, 0, 145, 182, 193, 204, 206, 214, 256, 266, 283, 294, 315, 342, 368, 368, 382, 383, 389, 449, 461, 462, 475, 586, 597, 668, 668, 848, 917], "ζ = 1/3*": [89, 99, 114, 141, 151, 171, 232, 238, 254, 259, 284, 295, 319, 326, 348, 357, 368, 385, 390, 400, 411, 418, 472, 481, 579, 606, 625, 658, 875, 878], "ζ = 1/2": [76, 81, 85, 141, 153, 182, 223, 244, 261, 270, 275, 290, 303, 322, 338, 354, 376, 378, 399, 407, 425, 435, 468, 484, 556, 577, 581, 682, 868, 892]}, "(0, 0, ζ)": {"ζ = 0": [0, 0, 0, 145, 145, 182, 204, 204, 256, 256, 266, 294, 315, 315, 362, 368, 368, 383, 383, 389, 410, 461, 462, 462, 586, 586, 668, 668, 851, 917], "ζ = 3/4*": [62, 62, 104, 151, 151, 172, 218, 218, 257, 257, 264, 290, 335, 335, 350, 374, 374, 376, 382, 382, 433, 450, 450, 463, 595, 595, 659, 659, 860, 908], "ζ = 3/2": [123, 123, 123, 123, 156, 156, 242, 242, 242, 242, 273, 273, 354, 354, 366, 366, 366, 366, 415, 415, 415, 415, 457, 457, 628, 628, 628, 628, 884, 884]}}, "density_of_states": {"bin_width_cm-1": 50, "percent_of_modes": [0, 6, 8, 7, 9, 12, 8, 17, 7, 7, 0, 5, 5, 3, 0, 0, 0, 6, 1]}, "mean_frequency_cm-1": 374, "mean_frequency_by_element_cm-1": {"Li": 336, "Ta": 178, "O": 451}, "debye_temperature_of_the_mean_frequency_K": 717, "widest_gap_cm-1": 166, "branch_groups": [{"branches": 6, "range_cm-1": [0, 193], "kinetic_energy_percent": {"Ta": 79, "O": 15}}, {"branches": 18, "range_cm-1": [203, 484], "kinetic_energy_percent": {"O": 63, "Li": 31}}, {"branches": 4, "range_cm-1": [556, 682], "kinetic_energy_percent": {"O": 96}}, {"branches": 2, "range_cm-1": [848, 917], "kinetic_energy_percent": {"O": 96}}], "zero_point_energy_meV_per_atom": 69.5, "vibrational_free_energy_meV_per_atom": {"50 K": 69, "100 K": 68, "200 K": 60, "298 K": 45, "600 K": -36, "1000 K": -199}, "vibrational_entropy_J_per_K_mol_atoms": {"50 K": 0.9, "100 K": 3.9, "200 K": 11.3, "298 K": 18.0, "600 K": 32.8, "1000 K": 44.9}, "isochoric_heat_capacity_J_per_K_mol_atoms": {"50 K": 2.2, "100 K": 6.9, "200 K": 14.7, "298 K": 18.8, "600 K": 23.0, "1000 K": 24.2}, "isochoric_specific_heat_at_298_K_J_per_g_K": 0.399, "mean_on_site_force_constant_N_per_m": {"Li": 49, "Ta": 521, "O": 232}, "rms_displacement_along_one_axis_at_298_K_Å": {"Li": 0.12, "Ta": 0.057, "O": 0.076}, "rms_displacement_along_one_axis_at_0_K_Å": {"Li": 0.089, "Ta": 0.027, "O": 0.054}, "rms_displacement_by_axis_at_298_K_Å": {"Li": {"c": 0.136, "perpendicular to c": 0.111}, "Ta": {"c": 0.055, "perpendicular to c": 0.058}, "O": {"c": 0.078, "perpendicular to c": 0.075}}}, "measured": ["The measured heat capacity is 20.1 ± 1.7 J/(K·mol of atoms), by heating with light pulses (quoted by Friedrich et al., Physica Status Solidi B, 2016).", "A measured heat capacity is at constant pressure, and so tends to lie above one at constant volume. It also includes any share of the spins and of the conduction electrons.", "Measured: Debye temperature 504 K (from elastic constants, tantalum-rich crystal).", "Measured: Debye temperature 452 K (diffraction, tantalum-rich crystal, X-ray Debye-Waller factor).", "Measured: Debye temperature 452 K (single crystal, diffraction).", "Measured: heat capacity 19.8 J/(K·mol of atoms).", "Measured: heat capacity 102 J/(mol K), or 20.3 J/(K·mol of atoms) (single crystal).", "Measured: heat capacity 102 J/(mol K) (single crystal).", "Measured: standard entropy 90 J/(mol K) (hexagonal, 298 K).", "Measured: standard entropy 90 J/(mol K), or 18 J/(K·mol of atoms) (hexagonal, 298 K)."], "structure": {"cell": {"a": 5.137, "c": 13.801}, "sites": [["Li", "6a", 0, 0, 0], ["Ta", "6a", 0, 0, 0.2169], ["O", "18b", 0.0472, 0.3437, 0.2857]], "relaxed_in": "r²SCAN", "starting_structure": "a measured one from the Crystallography Open Database"}, "ground_state": {"method": "r²SCAN", "program": "dft", "energy_above_hull_meV_per_atom": 0, "magnetic_order": "none"}, "notes_on_the_results": {"notes": ["For the interpolation, each force constant, apart from the dipoles' part, which is summed by Ewald's method, is shared among its pair's periodic images, with weights that fall as the seventh power of their distance, and the shares are then adjusted to meet Born and Huang's conditions of rotational invariance and zero stress. That leaves the modes at the superlattice's own wavevectors as they were calculated.", "The optical frequencies at Γ are without the shift of the longitudinal modes, which takes none above the highest.", "The zone's boundary is listed only where a wave doubles the cell. The softest mode there has 91% of its kinetic energy on Ta. Ta moves furthest.", "The dispersion's lines are in the reciprocal axes of the conventional cell, and run from Γ up to the wave that doubles the primitive cell. A point with * is interpolated, which is least sure for the lowest branches, and can make a real mode imaginary, or an imaginary one real. At ζ = 0 the longitudinal modes have their shift for that direction.", "The remaining notes are on the crystal's structure and ground state.", "Learned potentials relaxed some other structures of this formula and put them higher, and DFT didn't calculate them, so one may still be lower."]}, "run_times": {"this_property": ["r²SCAN single point, 46 runs: from 9 s (10 atoms, 128 k-points) to 50 s (20 atoms, 64 k-points) on 4 vCPUs, summing to 24 min.", "r²SCAN DFPT permittivity and Born charges with their ground state (10 atoms, 108 k-points, 144-point k-mesh for the field's response in a reduced basis): 64 s on 4 vCPUs (AMD EPYC).", "phonopy, phonon spectrum and thermal properties from given force constants (10 atoms): 3 s on 4 vCPUs (AMD EPYC).", "phonopy, phonon spectrum and thermal properties from given force constants (10 atoms): 32 s on 1 vCPU (Intel Xeon).", "phonopy, phonon density of states from given force constants (10 atoms): 10 s on 1 vCPU (Intel Xeon).", "phonopy, phonon dispersion from given force constants (10 atoms): 1 s on 1 vCPU (Intel Xeon).", "Together these used 1.7 vCPU-hours."]}}